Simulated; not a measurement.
{"formula": "La2FeIn8", "space_group": "P4/mmm", "property": "magnetic moments under pressure", "method": {"name": "r²SCAN, from cells of slightly less and more volume with the shape and atoms relaxed, at 0 K", "program": "dft", "known_error": "In our tests of r²SCAN on three strongly magnetic metals, the net moment's fall with pressure was within 12% of the measured one in two of them, but three times too small in YFe₂, and in 29 crystals whose d ln m/d ln V was 1 or more, another meta-GGA found no magnetic order in half, and typically differed by a factor of two in the rest."}, "notes": ["The remaining notes are on the crystal's structure and ground state.", "r²SCAN puts the magnetic metals Cr, Fe and Co too low in energy beside many of their compounds, so one that has been made can seem unstable, most of all where that element is among its competing phases.", "r²SCAN can give a metal moments that are too large, or that the real one lacks, and can choose the wrong order."], "structure": {"cell": {"a": 4.737, "c": 12.446}, "sites": [["La", "2g", 0, 0, 0.3065], ["Fe", "1a", 0, 0, 0], ["In", "2e", 0, 0.5, 0.5], ["In", "2h", 0.5, 0.5, 0.3072], ["In", "4i", 0, 0.5, 0.1178]], "relaxed_in": "r²SCAN", "starting_structure": "a guess, made by putting other elements into a known structure and scaling its cell"}, "values": {"log_moment_slope_with_log_volume": 0.67, "hydrostatic_bulk_modulus_GPa": 57.3}, "ground_state": {"method": "r²SCAN", "program": "dft", "energy_above_hull_meV_per_atom": 30, "magnetic_order": "antiferromagnetic"}, "notes_on_the_results": {"notes": ["With 2% less and more volume (steps of 0.02 in ln V), and the shape and atoms relaxed, in the same magnetic order, the pressure changes by +1.20 and −1.09 GPa, which is a bulk modulus of 57.3 GPa. Each 1% of volume changes a by 0.36% and c by 0.29%.", "The integral of the spin density's size, which is 0.32 μB per atom, changes by −1.36% when squeezed and by +1.32% when stretched, so d ln m/d ln V is 0.67."]}, "run_times": {"this_property": ["r²SCAN relaxation in a fixed cell, 5 runs (22 atoms, 243 k-points, spin-polarised): from 61 s (1 step) to 97 s (3 steps) on 16 vCPUs (Intel Xeon), summing to 6.6 min."]}}